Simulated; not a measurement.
{"material": "amorphous SiO₂/largely crystalline HfO₂ with an oxide layer of 50% Ag and 50% Y, at 10.9×10¹⁴ cations/cm²", "family": "thinner and thicker dipole layers between amorphous silica and largely crystalline hafnia", "design": {"dopant": "Ag", "codopant": "Y", "share": 50, "cations": 12}, "added_cations_1e14_per_cm2": {"Ag": 5.44, "Y": 5.44}, "method": "Learned potentials made this structure. NEP89 quenched the two films, and PET-MAD relaxed them, and then, with every mass set to 25 u, melted the middle of the stack at 5000 K, held it at 3200 K for 4.5 ps, cooled it to 1400 K in 9 ps and then to 100 K, and relaxed it. r²SCAN at 500 eV (PAW, Γ point, dipole correction) then relaxed it for up to 12 steps, towards 0.12 eV/Å. Atoms tagged 0 stayed where the potentials put them, and those tagged 2 moved as one body. The undoped stacks' and crystalline oxides' values were calculated beforehand in the DFT code, with the same PAW files. A threshold shift is the vacuum step of a blank, which is the same stack with a layer of HfO₂, less this stack's. The blank's layer has as many cations as this one. What HSE06 adds to the blank is taken from a blank with eight. No cell was tested for whether bonds still join the silica to the hafnia.", "check_against_measurements": "At this dose the method failed its check. With La, Al and Y, mean shifts from the blank were 0.37 V off, where predicting no shift gives 0.29, though the three came out in the measured order. From the stack with no layer, which wasn't the check's zero, they were 0.20 V off. The measured values were interpolated or scaled from other doses, and the other elements and quantities are unchecked at this one. No measured shift was compared for Ag. Measured with Y alone, in other stacks: −0.14 V for 0.1 nm of its oxide, and −0.22 V for 0.7 nm (Zheng et al., IEEE Transactions on Electron Devices, 2022).", "limits": "There is no silicon channel, gate metal or fixed charge, and the layer was put at the interface by hand. The potentials have no explicit long-range electrostatics. PET-MAD's energies favour large dipoles more than r²SCAN's do, so it probably exaggerates differences between layers. The slab's free faces can set its gap. The melt's height is fixed by an assumed volume for each oxide, which the added thickness mostly repeats.", "note": "This is one small glass. Its step scatters from glass to glass by 0.6 to 1.2 V, depending on the layer, so only the mean of many is a prediction. A state's shares are as the DFT code divides it among the atoms, and another division would give other shares.", "zero_of_the_shifts": "The blank only adds HfO₂ to HfO₂, which should shift nothing, yet its vacuum step lies 0.41 ± 0.05 V from that of the stack with no layer, for an unknown cause. So the zero of these shifts is unsure by about that much, and those from the blank were mostly more negative than the measured ones.", "threshold_shift_of_all_cells_V": {"mean": -1.019, "standard_error": 0.088, "cells": 117, "mean_from_the_stack_with_no_layer": -0.579}, "r2SCAN": {"vacuum_step_hafnia_less_silica_eV": -0.432, "slab_gap_eV": 3.031, "highest_filled_state_shares": {"Si": 0.01, "O": 0.39, "Hf": 0.01, "Ag": 0.58, "Y": 0.01}, "lowest_empty_state_shares": {"Si": 0.05, "O": 0.5, "Hf": 0.02, "Ag": 0.35, "Y": 0.08}, "threshold_shift_V": -1.071, "largest_force_left_eV_per_angstrom": 0.598, "dopants": {"Ag": {"effective_coordination_number": 2.67, "oxygen_bond_angstrom": 2.211, "share_of_its_oxygens_on_Si": 0.31, "share_of_its_oxygens_on_Hf": 0.5}, "Y": {"effective_coordination_number": 4.34, "oxygen_bond_angstrom": 2.206, "share_of_its_oxygens_on_Si": 0.43, "share_of_its_oxygens_on_Hf": 0.43}}, "Si_O_Si_bridges": 44, "oxygens_on_one_Si": 8, "O_O_bonds": 0}, "structure_from_the_learned_potentials": {"cell_angstrom": [10.5, 10.5, 30.0], "elements": "Si O O Si O O Si O O O O O O O O O O O Si Si O Si O O O O Si Si O O Si O O Si Si O Si O Si Si O O O O Si Si O O O O O O O Si Si O O O Si Si Si O O Si O O O Si O O O Si O O O O Hf O O O O Hf O O O O Hf O O O O O O Hf O Hf O O Hf O O O O Hf Hf Hf Hf Hf O Hf Hf Hf Hf O Hf Hf Hf O Hf O O O O Hf O Hf O O O O O O O O O O Hf O O Hf O Hf O O O Ag O O Ag O O Ag Y Ag O O Y Y Y Ag Y O Ag Y O O O O", "tags": "001001101000110110010000100110111011001001111000011011011100100101110101111211211112112222121222212212221121211121221122111221112212122211222112111111111111111111111111", "positions_angstrom": [[9.808, 4.388, 5.983], [6.827, 3.411, 7.777], [6.206, 3.901, 14.237], [0.954, 9.727, 6.431], [6.502, 7.398, 5.435], [5.052, 6.774, 9.803], [3.017, 4.518, 9.208], [2.878, 5.903, 8.339], [8.614, 7.69, 9.75], [0.759, 0.532, 5.445], [5.803, 4.938, 5.987], [9.678, 7.114, 7.439], [5.733, 5.68, 12.315], [3.317, 1.761, 11.39], [9.866, 4.404, 7.598], [3.056, 8.254, 9.357], [8.886, 1.776, 11.805], [4.779, 7.23, 7.272], [6.358, 0.833, 6.419], [9.616, 0.526, 11.076], [8.28, 4.0, 5.589], [10.03, 7.358, 5.876], [0.396, 3.266, 5.491], [7.738, 0.859, 7.318], [6.247, 4.487, 10.072], [0.888, 8.255, 5.75], [6.811, 3.658, 6.181], [9.983, 7.151, 10.576], [2.648, 9.789, 11.326], [4.859, 0.7, 7.135], [10.475, 4.401, 9.113], [2.88, 7.367, 12.071], [5.58, 2.707, 12.107], [3.263, 0.778, 7.569], [5.812, 3.363, 9.005], [3.637, 4.854, 10.734], [3.914, 7.117, 8.615], [10.159, 9.804, 7.453], [4.994, 1.594, 11.112], [6.037, 6.415, 6.63], [4.265, 3.652, 8.596], [0.215, 3.496, 12.504], [5.71, 1.897, 9.682], [1.543, 3.846, 9.194], [5.188, 5.48, 10.782], [0.844, 1.93, 6.296], [7.196, 6.24, 7.789], [6.655, 10.052, 5.438], [10.175, 5.834, 5.309], [0.72, 0.919, 10.825], [0.037, 5.891, 9.732], [2.39, 1.992, 6.859], [0.738, 8.177, 10.565], [2.309, 0.717, 10.62], [7.415, 8.677, 5.832], [9.401, 6.854, 12.02], [9.492, 3.593, 10.11], [2.949, 0.821, 9.144], [9.21, 0.554, 7.965], [8.287, 7.394, 8.207], [9.322, 3.347, 11.736], [6.299, 2.237, 5.574], [8.869, 8.301, 5.188], [2.336, 8.252, 10.852], [10.222, 1.77, 7.495], [4.941, 1.366, 14.27], [5.288, 0.066, 11.451], [5.078, 2.835, 13.662], [7.6, 8.695, 7.474], [8.989, 0.408, 9.548], [2.43, 9.941, 7.099], [6.995, 5.007, 13.304], [9.684, 5.429, 21.204], [9.274, 8.463, 14.858], [6.655, 8.237, 19.934], [6.255, 9.076, 24.801], [9.49, 4.225, 19.524], [0.625, 0.52, 18.816], [2.757, 9.079, 24.803], [9.933, 5.833, 16.481], [7.581, 6.212, 14.192], [5.301, 6.194, 16.862], [9.93, 2.631, 20.676], [4.502, 6.673, 22.799], [9.289, 8.623, 17.738], [6.286, 0.658, 21.105], [4.5, 2.676, 24.375], [9.754, 6.637, 24.76], [1.004, 9.398, 22.99], [2.754, 3.824, 24.812], [7.681, 0.661, 16.622], [6.251, 1.383, 24.746], [2.652, 5.619, 21.035], [2.754, 0.013, 23.269], [0.996, 1.428, 22.79], [6.256, 0.014, 23.273], [4.5, 1.423, 22.789], [1.337, 8.2, 19.599], [9.755, 0.018, 23.276], [9.755, 9.081, 24.807], [9.574, 7.89, 20.72], [4.505, 9.396, 22.984], [8.004, 1.427, 22.793], [4.506, 7.93, 24.379], [1.069, 1.355, 20.637], [8.17, 1.393, 20.691], [1.001, 2.676, 24.38], [2.933, 4.451, 19.324], [6.249, 3.824, 24.802], [8.712, 7.332, 16.369], [7.83, 6.899, 20.711], [0.88, 6.63, 20.678], [8.007, 7.93, 24.38], [8.418, 0.247, 19.091], [6.252, 5.264, 23.279], [2.752, 5.265, 23.285], [6.235, 4.499, 19.315], [0.497, 2.42, 15.686], [1.004, 7.932, 24.385], [9.752, 1.385, 24.75], [6.372, 5.431, 21.116], [4.878, 0.296, 18.842], [7.622, 3.069, 19.681], [9.754, 5.267, 23.286], [8.007, 6.676, 22.798], [0.742, 4.278, 16.536], [9.854, 0.094, 21.167], [6.701, 7.628, 16.913], [8.005, 4.15, 22.993], [8.008, 9.398, 22.987], [0.827, 5.171, 19.206], [2.754, 6.637, 24.756], [2.501, 4.247, 17.406], [2.75, 1.382, 24.741], [1.003, 4.151, 22.998], [6.257, 6.634, 24.75], [10.167, 9.289, 19.412], [2.126, 0.344, 13.918], [4.499, 4.147, 22.987], [8.002, 2.678, 24.38], [9.751, 3.827, 24.812], [4.43, 1.294, 20.418], [2.773, 0.267, 21.125], [1.0, 6.678, 22.802], [4.159, 6.435, 15.338], [6.751, 10.216, 15.062], [1.487, 4.82, 14.697], [8.052, 5.672, 19.083], [6.797, 2.576, 16.592], [6.287, 4.546, 17.203], [9.855, 3.277, 17.804], [4.547, 7.559, 20.67], [6.665, 9.705, 18.288], [10.435, 5.816, 13.598], [8.117, 4.255, 12.389], [2.384, 2.679, 20.065], [4.131, 10.033, 13.281], [9.738, 1.236, 17.15], [3.177, 5.733, 13.643], [6.99, 9.704, 10.391], [1.64, 2.489, 13.837], [5.987, 8.934, 13.627], [0.477, 9.655, 14.342], [7.999, 8.234, 13.12], [4.551, 5.822, 18.722], [4.74, 3.25, 19.735], [9.161, 9.719, 11.866], [3.64, 3.584, 13.695]]}, "structure_after_r2SCAN": {"cell_angstrom": [10.5, 10.5, 30.0], "elements": "Si O O Si O O Si O O O O O O O O O O O Si Si O Si O O O O Si Si O O Si O O Si Si O Si O Si Si O O O O Si Si O O O O O O O Si Si O O O Si Si Si O O Si O O O Si O O O Si O O O O Hf O O O O Hf O O O O Hf O O O O O O Hf O Hf O O Hf O O O O Hf Hf Hf Hf Hf O Hf Hf Hf Hf O Hf Hf Hf O Hf O O O O Hf O Hf O O O O O O O O O O Hf O O Hf O Hf O O O Ag O O Ag O O Ag Y Ag O O Y Y Y Ag Y O Ag Y O O O O", "tags": "001001101000110110010000100110111011001001111000011011011100100101110101111211211112112222121222212212221121211121221122111221112212122211222112111111111111111111111111", "positions_angstrom": [[9.808, 4.388, 5.983], [6.827, 3.411, 7.777], [6.357, 4.08, 14.233], [0.954, 9.727, 6.431], [6.502, 7.398, 5.435], [5.078, 6.778, 9.769], [3.026, 4.522, 9.211], [2.878, 5.903, 8.339], [8.663, 7.73, 9.723], [0.759, 0.532, 5.445], [5.803, 4.938, 5.987], [9.678, 7.114, 7.439], [5.783, 5.736, 12.242], [3.327, 1.923, 11.338], [9.866, 4.404, 7.598], [3.102, 8.302, 9.317], [8.957, 1.872, 11.836], [4.779, 7.23, 7.272], [6.358, 0.833, 6.419], [9.703, 0.648, 11.063], [8.28, 4.0, 5.589], [10.03, 7.358, 5.876], [0.396, 3.266, 5.491], [7.738, 0.859, 7.318], [6.269, 4.474, 10.05], [0.888, 8.255, 5.75], [6.811, 3.658, 6.181], [10.03, 7.205, 10.525], [2.619, 9.884, 11.28], [4.859, 0.7, 7.135], [10.497, 4.434, 9.103], [3.078, 7.468, 11.979], [5.647, 2.75, 12.172], [3.263, 0.778, 7.569], [5.81, 3.332, 9.012], [3.669, 4.87, 10.716], [3.914, 7.117, 8.615], [10.159, 9.804, 7.453], [4.998, 1.647, 11.205], [6.037, 6.415, 6.63], [4.265, 3.652, 8.596], [0.296, 3.642, 12.497], [5.71, 1.896, 9.753], [1.555, 3.854, 9.181], [5.216, 5.485, 10.721], [0.844, 1.93, 6.296], [7.196, 6.24, 7.789], [6.655, 10.052, 5.438], [10.175, 5.834, 5.309], [0.782, 1.111, 10.832], [0.074, 5.929, 9.698], [2.39, 1.992, 6.859], [0.814, 8.186, 10.549], [2.354, 0.81, 10.609], [7.415, 8.677, 5.832], [9.426, 6.927, 11.969], [9.528, 3.639, 10.108], [2.991, 0.871, 9.135], [9.21, 0.554, 7.965], [8.287, 7.394, 8.207], [9.408, 3.443, 11.742], [6.299, 2.237, 5.574], [8.869, 8.301, 5.188], [2.411, 8.352, 10.822], [10.222, 1.77, 7.495], [5.184, 1.543, 14.442], [5.201, 0.136, 11.643], [5.23, 2.977, 13.748], [7.6, 8.695, 7.474], [9.045, 0.487, 9.559], [2.43, 9.941, 7.099], [7.085, 5.133, 13.207], [10.646, 6.457, 20.812], [10.046, 8.45, 14.922], [7.679, 9.308, 19.627], [7.274, 10.168, 24.484], [10.497, 5.306, 19.026], [1.668, 1.449, 18.577], [3.776, 10.17, 24.486], [10.796, 6.306, 16.884], [7.538, 6.397, 14.091], [6.286, 6.966, 16.196], [10.957, 3.745, 20.319], [5.52, 7.765, 22.482], [10.304, 9.577, 17.597], [7.306, 1.78, 20.756], [5.519, 3.767, 24.058], [10.772, 7.729, 24.443], [2.022, 10.489, 22.673], [3.772, 4.915, 24.495], [8.546, 1.46, 16.275], [7.27, 2.474, 24.429], [3.737, 6.658, 20.693], [3.773, 1.104, 22.952], [2.015, 2.519, 22.473], [7.274, 1.105, 22.956], [5.518, 2.514, 22.472], [2.331, 9.146, 19.292], [10.774, 1.109, 22.959], [10.774, 10.172, 24.49], [10.616, 8.933, 20.574], [5.523, 10.487, 22.667], [9.023, 2.518, 22.476], [5.524, 9.021, 24.062], [2.057, 2.452, 20.309], [9.188, 2.552, 20.362], [2.02, 3.767, 24.063], [3.95, 5.444, 18.938], [7.267, 4.916, 24.486], [9.636, 7.918, 16.789], [8.856, 7.993, 20.447], [1.921, 7.579, 20.384], [9.025, 9.021, 24.063], [9.369, 1.317, 18.809], [7.271, 6.355, 22.962], [3.771, 6.356, 22.968], [7.18, 5.609, 18.958], [1.32, 2.997, 15.465], [2.023, 9.023, 24.068], [10.77, 2.476, 24.433], [7.392, 6.54, 20.768], [5.802, 1.422, 18.531], [8.64, 4.234, 19.341], [10.772, 6.359, 22.969], [9.026, 7.767, 22.481], [1.634, 4.836, 16.342], [10.849, 1.184, 20.865], [7.618, 8.358, 16.507], [9.023, 5.241, 22.676], [9.027, 10.49, 22.67], [1.927, 6.103, 18.959], [3.773, 7.728, 24.439], [3.446, 4.973, 17.065], [3.768, 2.474, 24.424], [2.022, 5.242, 22.681], [7.276, 7.725, 24.433], [11.212, 10.284, 19.26], [2.545, 0.539, 13.858], [5.518, 5.238, 22.67], [9.021, 3.769, 24.063], [10.77, 4.918, 24.495], [5.398, 2.392, 20.142], [3.76, 1.337, 20.83], [2.018, 7.77, 22.485], [4.709, 7.442, 15.026], [7.55, 11.023, 14.716], [1.891, 5.595, 14.525], [9.023, 6.89, 18.704], [7.86, 3.436, 16.452], [7.385, 5.44, 16.865], [10.906, 3.863, 17.673], [5.521, 8.55, 20.292], [7.549, 10.826, 18.073], [10.824, 6.131, 13.3], [8.201, 4.376, 12.341], [3.471, 3.685, 19.748], [4.564, 10.046, 13.692], [10.638, 1.868, 16.921], [3.695, 6.162, 13.637], [7.127, 9.77, 10.998], [1.991, 2.635, 13.509], [6.678, 9.426, 13.626], [1.074, 9.734, 14.362], [8.531, 8.392, 13.404], [5.522, 6.696, 18.151], [5.776, 4.338, 19.474], [9.379, 9.818, 11.87], [3.845, 3.826, 13.733]]}, "run_times": ["melt and quench of 2 cells with the learned potential PET-MAD, 64 runs (168 atoms): 2,908 to 5,626 s each on 4 vCPUs (AMD EPYC, Intel Xeon).", "r²SCAN relaxation, 120 runs (168 atoms): 112 to 866 s each on 16 vCPUs (AMD EPYC, Intel Xeon).", "HSE06 single point, 4 runs (168 atoms): 666 to 1,757 s each on 16 vCPUs (AMD EPYC, Intel Xeon)."]}